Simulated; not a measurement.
{"formula": "Ca4Al2Si2O11", "space_group": "C2", "property": "second-order optical susceptibility", "method": {"name": "r²SCAN perturbation theory to third order, for the electrons at low frequency with the ions held", "program": "The DFT code, with our own scripts for the figures over directions", "known_error": "In our tests on 17 crystals with gaps over 1.5 eV in r²SCAN, a main entry was typically 15% from the one measured with infrared light and at worst 3 times it, in NaNO₂, and small entries were far rougher."}, "notes": ["The response has local fields but no excitons, and keeps r²SCAN's own gap, which is about 5.6 eV on its k-mesh, though a mesh can miss the band edges.", "d is half of χ⁽²⁾, in Voigt's notation with x along a, y along b and z normal to both. Symmetry, and Kleinman's at low frequency, gives the entries that aren't listed, and all change sign in the inverted crystal.", "A powder's d is Kurtz and Perry's root mean square over orientations, which ignores phase matching. The largest d is a size, without its sign.", "Miller's ratio is the powder's d over the cube of the mean linear susceptibility.", "The remaining notes are on the crystal's structure and ground state.", "The gap in r²SCAN is typically 20 to 30% too narrow, by our tests."], "values": {"powder_d_pm_per_V": 0.41, "largest_d_with_pump_and_harmonic_polarised_alike_pm_per_V": 0.68, "light_polarised_for_that_d": "at θ = 34° from z and φ = 99° from x", "d_pm_per_V": {"d23": -0.61, "d16": 0.25, "d22": 0.21, "d14": 0.09}, "refractive_indices_for_light_polarised": {"along b": 1.784, "at θ = 80° from z and φ = 0° from x": 1.785, "at θ = 10° from z and φ = 180° from x": 1.807}, "miller_ratio_pm_per_V": 0.038}, "structure": {"cell": {"a": 9.146, "b": 5.206, "c": 9.125, "beta": 109.52}, "sites": [["Ca", "2a", 0, 0, 0], ["Ca", "2b", 0, 0.5685, 0.5], ["Ca", "4c", 0.2382, 0.5061, 0.2215], ["Al", "4c", 0.1277, 0.507, 0.8793], ["Si", "4c", 0.1095, 0.0157, 0.3389], ["O", "2a", 0, 0.5334, 0], ["O", "4c", 0.0163, 0.7931, 0.7535], ["O", "4c", 0.0203, 0.2893, 0.2812], ["O", "4c", 0.1662, 0.9541, 0.5193], ["O", "4c", 0.2249, 0.2251, 0.9906], ["O", "4c", 0.2483, 0.9957, 0.2622]], "relaxed_in": "r²SCAN", "starting_structure": "a calculated one from the Materials Cloud three-dimensional crystals database, as copied in the data set Massive Atomic Diversity"}, "ground_state": {"method": "r²SCAN", "program": "dft", "energy_above_hull_meV_per_atom": 34, "magnetic_order": "none"}, "run_times": {"this_property": ["r²SCAN DFPT Raman tensors and χ⁽²⁾ with their ground state (19 atoms, 18 k-points, 48-point k-mesh for the density and further k-points of its own for the field's response): 83 s on 16 vCPUs (AMD EPYC)."]}}